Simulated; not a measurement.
{"formula": "Sc2Cr4Ga3N3", "space_group": "C2/c", "property": "magnetic ground state among collinear orders", "method": {"name": "r²SCAN", "program": "dft", "known_error": "On insulators without a U in our tests, it told rightly whether a magnet has a net moment or is an antiferromagnet in 124 of 135, missed measured ordered moments by 0.4 μB on average, and gave an order to 9 of 22 that really have none. Its competing phases and elements may have used any of our builds. Put on one zero, their energies agreed within 0.13 meV per atom in nine of ten, but about one magnetic run in fifty ended in another state."}, "notes": ["The moments are spins alone, and a site's is that within a sphere whose radius is about 0.4 of its atom's shortest bond.", "A label such as Cr1 counts that element's sites, in the structure's order."], "caution": "Some of these results are doubtful; see the notes after them.", "structure": {"cell": {"a": 9.055, "b": 5.181, "c": 13.433, "beta": 103.26}, "sites": [["Sc", "8f", 0.0494, 0.0835, 0.8994], ["Cr", "8f", 0.1122, 0.4155, 0.0865], ["Cr", "8f", 0.2218, 0.4155, 0.4135], ["Ga", "4e", 0, 0.4813, 0.25], ["Ga", "8f", 0.2165, 0.1308, 0.2501], ["N", "4c", 0.25, 0.25, 0], ["N", "8f", 0.0843, 0.2531, 0.4999]], "relaxed_in": "r²SCAN", "starting_structure": "a calculated one from the Open Quantum Materials Database"}, "values": {"magnetic_order": "antiferromagnetic", "kind_of_order_is_decided_in_this_method": true, "net_moment_μB_per_formula_unit": 0.0, "site_moments_μB": {"Cr1": [2.42, -2.42], "Cr2": [2.43, -2.43]}, "list_of_orders": [{"order": "the ground state's order (spins opposed in none of the Cr1–Cr2 pairs at 2.76 Å, all of the Cr1–Cr1 pairs at 2.80 Å, all at 4.07 Å, all of the Cr2–Cr2 pairs at 4.07 Å, none of the Cr1–Cr2 pairs at 4.10 Å and none at 4.38 Å)", "energy_meV_per_magnetic_atom": -124}, {"order": "spins opposed in all of the Cr1–Cr2 pairs at 2.76 Å, none of the Cr1–Cr1 pairs at 2.80 Å, none at 4.07 Å, none of the Cr2–Cr2 pairs at 4.07 Å, all of the Cr1–Cr2 pairs at 4.10 Å and none at 4.38 Å", "energy_meV_per_magnetic_atom": -121}, {"order": "spins opposed in 1/4 of the Cr1–Cr2 pairs at 2.76 Å, all of the Cr1–Cr1 pairs at 2.80 Å, all at 4.07 Å, half of the Cr2–Cr2 pairs at 4.07 Å, 1/4 of the Cr1–Cr2 pairs at 4.10 Å and 1/4 at 4.38 Å", "energy_meV_per_magnetic_atom": -71}, {"order": "spins opposed in all of the Cr1–Cr2 pairs at 2.76 Å, all of the Cr1–Cr1 pairs at 2.80 Å, all at 4.07 Å, all of the Cr2–Cr2 pairs at 4.07 Å, all of the Cr1–Cr2 pairs at 4.10 Å and all at 4.38 Å", "energy_meV_per_magnetic_atom": -56}, {"order": "spins opposed in all of the Cr1–Cr2 pairs at 2.76 Å, none of the Cr1–Cr1 pairs at 2.80 Å, none at 4.07 Å, none of the Cr2–Cr2 pairs at 4.07 Å, all of the Cr1–Cr2 pairs at 4.10 Å and all at 4.38 Å", "energy_meV_per_magnetic_atom": 0}]}, "ground_state": {"method": "r²SCAN", "program": "dft", "energy_above_hull_meV_per_atom": 99}, "notes_on_the_results": {"notes": ["By their coarse meshes of k-points, the list's energies can be several meV off.", "Spins are opposed in all of the Cr2–Cr2 pairs at 2.84 Å and in all of the Cr1–Cr1 pairs at 2.85 Å. The pairs that N bridges at over 140° are Cr–N–Cr at 4.14 Å (179 to 180°), half opposed.", "This is the lowest state found from 53 collinear starts. The list's distances and energies, per Cr, are from rougher runs with fewer k-points, on the structure relaxed from parallel spins. With the two compared states relaxed and with the full k-points, this state lies 150 meV per Cr below the state that parallel spins led to. Some spins of a parallel start turned over by themselves, so there is no relaxed parallel state to compare with. The list leaves out further states, from −69 up. In the list, the states at −71, −56 and 0 are metals.", "Without a U, the gap in r²SCAN of a compound with moments on an open d shell can be several times too narrow."]}}